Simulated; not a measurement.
{"formula": "Cu3In3O8", "space_group": "P2_1/c", "property": "relaxed structure and formation energy", "method": {"name": "r²SCAN", "program": "dft", "known_error": "On oxides and halides in our tests, it missed measured formation enthalpies by 0.07 eV per atom and volumes by 1% on average. Its competing phases and elements may have used any of our builds. Put on one zero, their energies agreed within 0.13 meV per atom in nine of ten, but about one magnetic run in fifty ended in another state."}, "notes": ["A learned potential took the relaxation's first steps, and DFT finished it. No distortion of lower symmetry was looked for, except any that an order of spins or orbitals brings, so the crystal may be unstable against one.", "The hull is built from a list of measured and predicted phases of these elements, in the same method. Most of those were relaxed by a learned potential and then loosely by DFT, which in a few left the potential's cell as it was.", "In our tests the cohesive energies of 22 transition metals missed by 0.4 eV per atom on average, and a compound carries its elements' errors in proportion.", "A label such as Cu1 counts that element's sites, in the structure's order.", "The formation energy is relative to fcc Cu, tetragonal In and O₂ molecules.", "Our list of phases has no other structure of this formula, so none was compared.", "The relaxed crystal is itself among the listed phases, one from the Materials Project.", "Its gap is called direct or indirect in the zone of the magnetic cell, which is twice as large as the crystal's primitive cell and folds its bands.", "r²SCAN can choose the wrong magnetic order, or give one to a crystal that really has none."], "caution": "Some of these results are doubtful; see the notes after them.", "structure": {"cell": {"a": 6.11, "b": 10.066, "c": 5.894, "beta": 110.75}, "sites": [["Cu", "2a", 0, 0, 0], ["Cu", "4e", 0.0242, 0.1922, 0.4954], ["In", "2d", 0.5, 0, 0.5], ["In", "4e", 0.4496, 0.6671, 0.477], ["O", "4e", 0.0197, 0.6511, 0.3353], ["O", "4e", 0.2975, 0.6561, 0.0792], ["O", "4e", 0.3227, 0.0128, 0.1031], ["O", "4e", 0.3522, 0.1724, 0.6242]], "relaxed_in": "r²SCAN", "before_relaxation": {"source": "a calculated one from the Materials Project", "space_group": "P2_1/c", "cell": {"a": 6.19, "b": 10.258, "c": 6.026, "beta": 110.09}, "sites": [["Cu", "2a", 0, 0, 0], ["Cu", "4e", 0.0152, 0.1926, 0.4843], ["In", "2d", 0.5, 0, 0.5], ["In", "4e", 0.4602, 0.6667, 0.4849], ["O", "4e", 0.0208, 0.6555, 0.3389], ["O", "4e", 0.3051, 0.6595, 0.0907], ["O", "4e", 0.3265, 0.0101, 0.1088], ["O", "4e", 0.3423, 0.1713, 0.6159]]}}, "values": {"formation_energy_eV_per_atom": -1.292, "energy_above_hull_meV_per_atom": 32, "cohesive_energy_eV_per_atom": 4.26, "band_gap_eV": 0.71, "gap_is_direct": false, "least_direct_gap_eV": 0.73, "density_g_per_cm3": 6.5, "volume_Å3_per_atom": 12.11, "magnetic_order": "antiferromagnetic", "kind_of_order_is_decided_in_this_method": true, "net_moment_μB_per_formula_unit": 0.0, "dimensions_of_bonding": 3, "is_polar": false, "nearest_neighbours_Å": {"Cu–O": 1.83, "In–O": 2.15}, "neighbours": {"Cu1": "4 O (2 at 1.83 and 2 at 1.85 Å) [CuO₄ square]", "Cu2": "4 O (2 at 1.89, 1 at 1.92 and 1 at 1.93 Å) [CuO₄, with angles of 87 to 160°]", "In1": "6 O (2 at 2.15, 2 at 2.20 and 2 at 2.21 Å) [InO₆ octahedron, angles 78 to 102°]", "In2": "7 O at 2.19 to 2.46 Å", "O1": "3 Cu (1 at 1.83, 1 at 1.92 and 1 at 1.93 Å) and 1 In at 2.46 Å", "O2, O3 and O4": "1 Cu at 1.85 to 1.89 Å and 3 In at 2.15 to 2.24 Å"}, "shortest_distances_of_other_pairs_Å": {"Cu–Cu": 3.1, "Cu–In": 3.24, "In–In": 3.36}, "lowest_mixture_of_other_formulas": [{"formula": "In2O3", "space_group": "Ia-3", "share_of_atoms": 0.536, "formation_energy_eV_per_atom": -1.851, "structure_is_from": "the Materials Project"}, {"formula": "Cu3O4", "space_group": "P2_1/c", "share_of_atoms": 0.25, "formation_energy_eV_per_atom": -0.668, "structure_is_by_analogy": true}, {"formula": "CuO", "space_group": "C2/c", "share_of_atoms": 0.214, "formation_energy_eV_per_atom": -0.771, "structure_is_from": "the Materials Project"}], "energy_above_that_mixture_meV_per_atom": 32}, "notes_on_the_results": {"notes": ["Through its 4 O, each Cu shares edges with 2 In, and corners with 4 Cu (Cu–O–Cu 111 to 135°) and 4 In. Through its 6 O, In1 shares edges with 6 In, and corners with 6 Cu. Through its 7 O, In2 shares edges with 3 Cu and 6 In, and corners with 3 Cu.", "Without a U, the gap in r²SCAN of a compound with moments on an open d shell can be several times too narrow."]}, "run_times": {"relaxation_and_ground_state": ["The learned potential PET-MAD, first guess at the structure, which DFT may not use (28 atoms): 13 s on 4 vCPUs (AMD EPYC).", "r²SCAN single point, 20 runs: from 11 s (28 atoms, 90 k-points, light settings) to 65 s (56 atoms, 72 k-points, spin-polarised) on 16 vCPUs (AMD EPYC), summing to 9.7 min.", "r²SCAN relaxation, 2 runs (spin-polarised): 58 s (28 atoms, 126 k-points, 7 steps) and 82 s (56 atoms, 45 k-points, 6 steps) on 16 vCPUs (AMD EPYC).", "r²SCAN single point with band energies, 3 runs (56 atoms, 72 k-points, spin-polarised): from 70 s (bands at 9 k-points) to 2.5 min (bands at 86 k-points) on 16 vCPUs (AMD EPYC), summing to 4.9 min.", "Together these used 4.5 vCPU-hours."]}}